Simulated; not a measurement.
{"formula": "AgZn2AlSe4", "space_group": "I-42m", "property": "point defect", "of": {"defect": "In on Zn's site"}, "method": {"name": "r²SCAN supercell at one k-point, searched from several starting structures in PBEsol, corrected for its size, and set against HSE06's band edges", "program": "VASP 6.6.1, with our DFT code for the band edges and the permittivity, and pydefect 0.10.1 for the correction"}, "notes": ["Charges from +1 to −1 were calculated, in a supercell of 48 atoms whose images lie 10.8 Å apart. There, at one mean-value k-point, away from Γ, VASP relaxed eleven defect structures with PBEsol, and then, with r²SCAN, the best at each charge that the defect held. A relaxation stops, often at its first step in the second functional, once it is predicted to gain under 4 meV more in the first or 8 meV in the second, and that gain is counted. One that runs out of steps may have up to 50 meV left. The size correction (after Kumagai and Oba) uses a static permittivity of 9.0 to 9.3 by axis.", "Only the nearest neighbours are listed, so longer bonds may be left out.", "The remaining notes are on the crystal's structure and ground state.", "r²SCAN puts Cu's and Ag's filled d levels too high, so such a compound's gap is typically 0.6 to 1.1 eV too narrow, and can close."], "caution": "Some of these results are doubtful; see the notes after them.", "values": {"host_band_gap_eV": 2.21, "stable_charges": [1, 0], "further_charges_may_be_stable": true, "transition_levels": [{"charges": "+1/0", "above_valence_band_eV": null, "below_conduction_band_eV": null}], "formation_energy_with_fermi_level_at_valence_band_top_eV": {"+1": -0.94, "0": null, "-1": 3.56}, "formation_energy_with_fermi_level_in_mid_gap_eV": 0.17, "growth_for_these_energies": {"favours_the_defect": "most", "chemical_potentials_from_elements_at_0_K_eV": {"In": -0.77, "Zn": -1.02}, "in_equilibrium_with": ["the phases into which the crystal would decompose, in its place", "elemental Ag", "solid ZnSe from the Materials Project", "solid AgAlSe₂ from the Materials Project", "solid AgInSe₂ from the Materials Project", "solid ZnAl₂Se₄ from the Materials Project"]}, "unpaired_electrons": {"+1": 0, "0": 1}}, "structure": {"cell": {"a": 5.813, "c": 11.202}, "sites": [["Ag", "2a", 0, 0, 0], ["Zn", "4d", 0, 0.5, 0.25], ["Al", "2b", 0, 0, 0.5], ["Se", "8i", 0.2328, 0.2328, 0.3714]], "relaxed_in": "r²SCAN", "starting_structure": "a calculated one, made by putting other elements into a structure from the Materials Project or the Crystallography Open Database and relaxing it with the learned potential PET-OMat"}, "ground_state": {"method": "r²SCAN", "program": "our DFT code", "energy_above_hull_meV_per_atom": 10, "magnetic_order": "none"}, "notes_on_the_results": {"notes": ["Aligned by the mean electrostatic potential, HSE06's valence-band top lies 0.39 eV below r²SCAN's, and its conduction-band bottom 0.17 eV above r²SCAN's, whose gap is 1.65 eV with the supercell's settings. Unless it is said below, a deep level stays put while those edges move, so its depth changes by that edge's shift.", "It isn't known whether the defect can turn negative.", "At a charge of +1, it has 4 Se at 2.59 Å, where Zn had 4 Se at 2.47 Å. At a charge of 0 the defect has the localised electron. 35% of its orbital is on one In, with 48% in all on four Se nearby. The In's 4 bonds to Se, of 2.59 Å, lengthen by 0.16 Å.", "At a charge of −1 it or the atoms near it can rearrange, but the best such structure that was found misses being stable by 0.37 eV where it comes nearest: it has 4 Se at 2.78 to 3.33 Å, 1 Ag at 3.11 Å, 1 Al at 3.20 Å and 1 Zn at 3.29 Å, where Zn had 4 Se at 2.47 Å, and lies 1.1 Å off the site.", "These energies put the crystal 10 meV per atom above its competing phases of other formulas, which is within the functional's error, so it is taken as level with them, which narrows the chemical potentials' range or fixes them.", "The following capture's numbers are only for information, and aren't settled, since the energy of one of its two charges isn't. At a charge of 0 the defect can capture a hole from the valence-band top, which frees 1.92 eV. The atoms then move, by 3.7 amu^½ Å in mass-weighted distance, and give 0.49 eV to phonons, so the emission peaks at 1.43 eV. Of that relaxation, 0.09 eV is the correction for the cell's size, mostly for the ions' polarisation beyond it. The motion and its forces are only those within the cell. By the forces that set off that motion, the phonons' mean energy is 24 meV, and so the Huang–Rhys factor is 21. That makes the band 0.25 eV wide at half its height in the cold, and 0.39 eV at 300 K. The two states' parabolas cross 1.0 eV up, which is the classical barrier to capture without light. Any error in HSE06's gap passes into these energies.", "At a charge of 0 the electron is loosely trapped. In our tests such ones came out up to 1.1 eV deeper than in HSE06, so that charge's energy and levels aren't settled.", "These numbers aren't settled, and are only for information. With the Fermi level at the valence-band top, the formation energy came out at 0.98 eV at a charge of 0. A localised carrier's energy is from an orbital of the distorted cell without it, and moves with its band edge from r²SCAN to HSE06. Counted from the valence-band top, the runs put the level (+1/0) at 1.92 eV.", "With the Fermi level less than 0.94 eV above the valence-band top its energy is below zero, so it would form until it had pushed the Fermi level back."], "on_the_method": {"known_error": "Twenty donors' levels were 0.15 eV from measured ones on average, but the seven deeper than 0.1 eV were 0.4 off and the worst 1.4; formation energies were 0.5 eV off for Schottky and Frenkel pairs, nearly all in halides, and a like calculation of neutral oxygen vacancies was 0.8 eV off."}}, "run_times": {"this_property": ["Our DFT code, r²SCAN single point (8 atoms, 75 k-points): 8 s on 4 vCPUs (Intel Xeon Platinum 8488C).", "Our DFT code, HSE06 single point with band energies (8 atoms, 75 k-points, bands at 3 k-points): 44 s on 16 vCPUs (Intel Xeon).", "Our DFT code, r²SCAN single point with band energies (8 atoms, 5×5×5 k-mesh, bands at 4 k-points): 10 s on 4 vCPUs (Intel Xeon).", "Our DFT code, r²SCAN DFPT Γ-point phonons, permittivity and Born charges with their ground state (8 atoms, 75 k-points, 7×7×7 k-mesh for the density and further k-points of its own for the field's response): 45 s on 16 vCPUs (AMD EPYC).", "pydefect, finite-size charge corrections, 15 runs: 2 to 3 s each on 4 vCPUs (AMD EPYC), summing to 33 s.", "Its runs, timed or not, include those on the perfect crystal, and any on an element, but not those behind its hull of competing phases."]}}